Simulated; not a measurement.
{"formula": "CuRuF6", "space_group": "P-1", "property": "magnetic ground state among collinear orders", "method": {"name": "r²SCAN", "program": "dft", "known_error": "On insulators without a U in our tests, it told rightly whether a magnet has a net moment or is an antiferromagnet in 124 of 135, missed measured ordered moments by 0.4 μB on average, and gave an order to 9 of 22 that really have none. Its competing phases and elements may have used one too. Put on one zero, their energies agreed within 0.13 meV per atom in nine of ten, but about one magnetic run in fifty ended in another state."}, "notes": ["The moments are spins alone, and a site's is that within a sphere whose radius is about 0.4 of its atom's shortest bond. That holds only a third to three quarters of a 4d or 5d ion's spin.", "A label such as F2 counts that element's sites, in the structure's order."], "caution": "Some of these results are doubtful; see the notes after them.", "structure": {"cell": {"a": 4.903, "b": 4.966, "c": 5.288, "alpha": 115.78, "beta": 90.05, "gamma": 117.91}, "sites": [["Cu", "1a", 0, 0, 0], ["Ru", "1f", 0.5, 0, 0.5], ["F", "2i", 0.1113, 0.8703, 0.26], ["F", "2i", 0.26, 0.8642, 0.7605], ["F", "2i", 0.4121, 0.5429, 0.2666]], "relaxed_in": "r²SCAN", "starting_structure": "a calculated one from the Open Quantum Materials Database"}, "values": {"magnetic_order": "ferromagnetic", "kind_of_order_is_decided_in_this_method": true, "net_moment_μB_per_formula_unit": 3.0, "magnetisation_T": 0.35, "site_moments_μB": {"Cu": 0.73, "Ru": 1.19, "F2": 0.07, "F3": 0.13, "F1": 0.08}, "list_of_orders_from_another_structure_or_filling": [{"order": "parallel spins", "energy_meV_per_magnetic_atom": 0}, {"order": "spins opposed in 1/6 of the Cu–Ru pairs at 3.66 Å and 1/3 of the Cu–Cu pairs at 4.96 Å", "energy_meV_per_magnetic_atom": 17.7}, {"order": "spins opposed in 1/3 of the Cu–Ru pairs at 3.66 Å and 2/3 of the Cu–Cu pairs at 4.96 Å", "energy_meV_per_magnetic_atom": 30}]}, "ground_state": {"method": "r²SCAN", "program": "dft", "energy_above_hull_meV_per_atom": 0}, "notes_on_the_results": {"notes": ["By their coarse meshes of k-points, the list's energies can be several meV off.", "The runs in the list of orders had another structure, spin state or filling of the orbitals than the ground state, so their energies don't measure the coupling of its spins.", "The crystal's relaxation began in space group R-3 with 8 atoms in the primitive cell, and didn't keep that symmetry.", "The pairs that F bridges at over 140° are Cu–F–Ru at 3.85 Å (140°).", "This is the lowest state found from ten collinear starts. The list's distances and energies, per Cu or Ru atom, are from rougher runs with fewer k-points, on the structure to which parallel spins first relaxed. With the two compared states relaxed and with the full k-points, the best other state lies 3.1 meV per Cu or Ru atom higher. The gap depends on the magnetic order: on the k-points of the final runs in r²SCAN, an order with opposed spins at +3.1 meV per Cu or Ru atom has a gap about 0.4 eV wider than the given order's. The list leaves out further states, from +46 up.", "Parallel spins gain 46 meV per Cu or Ru atom by a distortion that changes the crystal's symmetry, to which an opposed order led, and the comparison allows for that.", "Without a U, the gap in r²SCAN of a compound with moments on an open d shell can be several times too narrow.", "The ground state leaves out spin–orbit coupling, which is strong on Ru, and can change or remove the moments, and with them the order and any gap."]}}